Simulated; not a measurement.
{"formula": "Ni2IrPt2", "space_group": "R-3m", "property": "Bader charges", "method": {"name": "r²SCAN, with Bader's analysis of the density", "program": "our DFT code", "known_error": "In our tests on over 100 crystals, our DFT code's and VASP's mean charges of an element differed by 0.01 e in the median, and by about 0.3 e at most, in perchlorates, where our DFT code's match a calculation with all the electrons."}, "notes": ["A Bader charge is not an oxidation state: in a salt it's usually smaller, and in an alloy it also counts how the atoms share the space.", "Our own script averages the atoms' charges, and gives any maximum of the density on a bond between two like atoms of a non-metal or metalloid to those atoms.", "Electrons between the atoms, as in an electride, count as an atom's unless the density has a maximum there.", "The values leave out spin–orbit coupling.", "The remaining notes are on the crystal's structure and ground state.", "r²SCAN can give a metal moments that are too large, or that the real one lacks, and can choose the wrong order."], "values": {"mean_charges_e": {"Ni": 0.33, "Ir": -0.28, "Pt": -0.19}, "mean_basin_volumes_Å3": {"Ni": 10.5, "Ir": 15.4, "Pt": 15.6}}, "structure": {"cell": {"a": 2.69, "c": 32.372}, "sites": [["Ni", "6c", 0, 0, 0.397], ["Ir", "3a", 0, 0, 0], ["Pt", "6c", 0, 0, 0.1291]], "relaxed_in": "r²SCAN", "starting_structure": "a calculated one from the Alexandria database"}, "ground_state": {"method": "r²SCAN", "program": "our DFT code", "energy_above_hull_meV_per_atom": 104, "magnetic_order": "ferromagnetic"}, "run_times": {"this_property": ["Our DFT code, r²SCAN single point with Bader charges (5 atoms, 1,600 k-points, spin-polarised): 83 s on 4 vCPUs (Intel Xeon)."]}}